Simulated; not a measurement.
{"formula": "CaLaSn2", "space_group": "Amm2", "property": "electron–phonon coupling and superconductivity", "method": {"name": "Harmonic phonons and their coupling to the electrons by linear response in PBEsol, with spin–orbit coupling, and then the isotropic Eliashberg equations, with an assumed μ* of 0.13, the conventional value (arXiv:cond-mat/9604124), which we take at the phonons' root mean square energy", "program": "dft", "known_error": "In our tests on 11 heavy superconductors it gave 0.4 to 3.4 times the measured transition temperatures, and typically 0.8 times."}, "notes": ["The mesh of phonons stands for a supercell 12 Å wide. The electrons' smearing of 0.4 eV, with which the phonons were calculated, can hide a weak charge-density wave. For the sums over the Fermi surface, the phonons and their coupling were interpolated onto a much denser mesh.", "A transition temperature of zero means that none was found down to 0.1 K.", "Our own script gets the gap at 0 K, which is Δ and not 2Δ, from the isotropic transition by Mitrović's fit, the coherence length from that gap, and the penetration depth from λ and the plasma energy, as means over directions for a crystal without defects.", "It's in PBEsol since we don't run r²SCAN's linear response with spin–orbit coupling."], "caution": "Some of these results are doubtful; see the notes after them.", "values": {"electron_phonon_coupling_lambda": 0.37, "lambda_by_the_element_that_moves": {"Ca": 0.07, "La": 0.1, "Sn": 0.21}, "three_lowest_branches_share_of_lambda_percent": 32, "most_strongly_coupled_share_of_the_zone_that_gives_half_of_lambda_percent": 39, "superconducting_temperature_K": 0.12, "superconducting_temperature_at_other_mu_star_K": {"0.10": 0.33, "0.16": 0}, "superconducting_temperature_anisotropic_K": 0.15, "superconducting_temperature_by_mcmillans_formula_K": 0.14, "superconducting_temperature_by_allen_and_dynes_formula_K": 0.14, "superconducting_gap_meV": 0.018, "london_penetration_depth_nm": 94, "coherence_length_nm": 2600, "sommerfeld_coefficient_with_phonon_enhancement_mJ_per_K2_per_mol_of_formula_units": 9.6, "states_of_both_spins_at_fermi_level_per_eV_per_atom": 0.74, "plasma_energy_eV": 2.5, "root_mean_square_fermi_speed_1e6_m_per_s": 0.31, "coupling_weighted_logarithmic_mean_phonon_energy_meV": 12, "coupling_weighted_root_mean_square_phonon_energy_meV": 14, "lambda_times_mean_square_phonon_energy_meV2": 69, "phonon_energy_below_which_half_of_lambda_lies_meV": 12, "highest_phonon_energy_meV": 22}, "structure": {"cell": {"a": 4.389, "b": 4.831, "c": 11.79}, "sites": [["Ca", "2a", 0, 0, 0], ["La", "2b", 0.5, 0, 0.2705], ["Sn", "2a", 0, 0, 0.7196], ["Sn", "2b", 0.5, 0, 0.5488]], "relaxed_in": "r²SCAN", "starting_structure": "a calculated one from the Alexandria database"}, "ground_state": {"method": "r²SCAN", "program": "dft", "energy_above_hull_meV_per_atom": 32, "magnetic_order": "none"}, "notes_on_the_results": {"notes": ["The values aren't for the structure given, but for the one to which it relaxes again in PBEsol without spin–orbit coupling, where its volume is 3.7% smaller.", "The density of states is averaged over much less than 0.1 eV, and a mean over that range differs from it.", "The anisotropic transition temperature is from equations that let the gap vary over the Fermi surface, and follow the density of states away from the Fermi level. At a quarter of that temperature, the middle 90% of the states at the Fermi level have gaps of 0.015 to 0.029 meV, a spread of 66% of their mean. With a transition under 1 K, that spread is unsure, and isn't among the values.", "With an eighth of the points on the mesh for the Fermi surface, λ comes out within 1%, and the transition within 0.1 K. The full mesh's density of states is within 3% of the converged one. The phonons' own mesh wasn't refined. The phonons were calculated directly at none of the wavevectors that would double the primitive cell, so an instability there could be missed."]}, "run_times": {"this_property": ["PBEsol single point (4 atoms, 80 k-points): 5 s on 4 vCPUs (Intel Xeon Platinum 8175M).", "PBEsol relaxation, 2 runs (4 atoms, 5 steps): 14 s (336 k-points) and 85 s (1,760 k-points) on 4 vCPUs (Intel Xeon).", "PBEsol+SOC DFPT electron–phonon coupling with its ground state, Boltzmann resistivity and Eliashberg equations (4 atoms, 405 k-points, 15-point q-mesh, 7,680-point fine k- and q-mesh): 35 min on 60 vCPUs (Intel Xeon).", "Together these used 35 vCPU-hours."]}}